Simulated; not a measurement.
{"formula": "Ba3ZnRu2O9", "space_group": "P-3m1", "property": "relaxed structure and formation energy", "method": {"name": "r²SCAN", "program": "dft", "known_error": "On oxides and halides in our tests, it missed measured formation enthalpies by 0.07 eV per atom and volumes by 1% on average. Its competing phases and elements may have used any of our builds. Put on one zero, their energies agreed within 0.13 meV per atom in nine of ten, but about one magnetic run in fifty ended in another state."}, "notes": ["A learned potential took the relaxation's first steps, and DFT finished it. No distortion of lower symmetry was looked for, except any that an order of spins or orbitals brings, so the crystal may be unstable against one.", "The hull is built from a list of measured and predicted phases of these elements, in the same method. Most of those were relaxed by a learned potential and then loosely by DFT, which in a few left the potential's cell as it was.", "In our tests the cohesive energies of 22 transition metals missed by 0.4 eV per atom on average, and a compound carries its elements' errors in proportion.", "A label such as Ba1 counts that element's sites, in the structure's order.", "The formation energy is relative to bcc Ba, hcp Zn, hcp Ru and O₂ molecules.", "The calculation leaves out spin–orbit coupling, which is strong on Ru, and can change or remove the moments, and with them the order and any gap.", "r²SCAN can choose the wrong magnetic order, or give one to a crystal that really has none."], "caution": "Some of these results are doubtful; see the notes after them.", "values": {"formation_energy_eV_per_atom": -2.125, "energy_above_hull_meV_per_atom": 10, "cohesive_energy_eV_per_atom": 5.17, "band_gap_eV": 1.25, "gap_is_direct": false, "least_direct_gap_eV": 1.33, "density_g_per_cm3": 6.97, "volume_Å3_per_atom": 13.08, "magnetic_order": "antiferromagnetic", "kind_of_order_is_decided_in_this_method": true, "net_moment_μB_per_formula_unit": 0.0, "dimensions_of_bonding": 3, "is_polar": false, "nearest_neighbours_Å": {"Ru–O": 1.91, "Zn–O": 2.11, "Ba–O": 2.84}, "neighbours": {"Ba1": "12 O (6 at 2.84 and 6 at 2.85 Å) [BaO₁₂ cuboctahedron]", "Ba2": "12 O (9 at 2.85 and 3 at 2.86 Å) [BaO₁₂ cuboctahedron]", "Zn": "6 O at 2.11 Å [ZnO₆ octahedron]", "Ru": "6 O (3 at 1.91 and 3 at 2.03 Å) [RuO₆ octahedron]", "O1": "2 Ru at 2.03 Å (180° apart) and 4 Ba (2 at 2.85 and 2 at 2.86 Å)", "O2": "1 Ru at 1.91 Å, 1 Zn at 2.11 Å (Ru–O–Zn 179°) and 4 Ba (1 at 2.84 and 3 at 2.85 Å)"}, "shortest_distances_of_other_pairs_Å": {"Ba–Ru": 3.46, "Ba–Zn": 3.48}, "lowest_mixture_of_other_formulas": [{"formula": "Ba5Ru3O12", "space_group": "Pnma", "share_of_atoms": 0.444, "formation_energy_eV_per_atom": -2.221, "structure_is_by_analogy": true}, {"formula": "Ba4Ru3O12", "space_group": "R-3m", "share_of_atoms": 0.422, "formation_energy_eV_per_atom": -2.063, "structure_is_from": "our own calculations"}, {"formula": "ZnO", "space_group": "P6_3mc", "share_of_atoms": 0.133, "formation_energy_eV_per_atom": -1.636, "structure_is_from": "the Materials Project"}], "energy_above_that_mixture_meV_per_atom": -49}, "structure": {"cell": {"a": 5.697, "c": 6.983}, "sites": [["Ba", "1a", 0, 0, 0], ["Ba", "2d", "1/3", "2/3", 0.3358], ["Zn", "1b", 0, 0, 0.5], ["Ru", "2d", "1/3", "2/3", 0.8307], ["O", "3e", 0.5, 0, 0], ["O", "6i", 0.1733, 0.8267, 0.6762]], "relaxed_in": "r²SCAN", "before_relaxation": {"source": "a calculated one from the Alexandria database", "space_group": "P-3m1", "cell": {"a": 5.783, "c": 7.094}, "sites": [["Ba", "1a", 0, 0, 0], ["Ba", "2d", "1/3", "2/3", 0.334], ["Zn", "1b", 0, 0, 0.5], ["Ru", "2d", "1/3", "2/3", 0.8285], ["O", "3e", 0.5, 0, 0], ["O", "6i", 0.1727, 0.8273, 0.6758]]}}, "notes_on_the_results": {"notes": ["Through its 12 O, Ba1 shares faces with 6 Ba, 2 Zn and 6 Ru, and corners with 12 Ba. Through its 12 O, Ba2 shares faces with 6 Ba, 3 Zn and 5 Ru, and corners with 12 Ba. Through its 6 O, Zn shares faces with 8 Ba, and corners with 6 Ru. Through its 6 O, Ru shares faces with 8 Ba, and corners with 3 Zn and 3 Ru (Ru–O–Ru 180°).", "The crystal lies 10 meV per atom above another structure of this formula, one from the Materials Project in space group P6_3/mmc. That structure has a formation energy of −2.135 eV per atom and 13.7 Å³ per atom, and is listed with 30 atoms in its primitive cell. On its own mesh of k-points, that structure's gap is 1.4 eV in r²SCAN (a full calculation may find another magnetic order, and a gap that differs by about 1 eV). The Materials Project or the COD lists a sample in that space group.", "The band gap is indirect, from L to M. The least direct gap lies at M.", "Without a U, the gap in r²SCAN of a compound with moments on an open d shell can be several times too narrow."]}, "run_times": {"relaxation_and_ground_state": ["The learned potential PET-MAD, first guess at the structure, which DFT may not use (15 atoms): 15 s on 4 vCPUs (AMD EPYC).", "r²SCAN single point, 6 runs: from 13 s (15 atoms, 72 k-points, light settings) to 36 s (15 atoms, 4×4×4 k-mesh, spin-polarised) on 4 vCPUs (Intel Xeon), summing to 2.5 min.", "r²SCAN single point, 7 runs (spin-polarised): from 8 s (30 atoms, 36 k-points, light settings) to 20 s (15 atoms, 243 k-points) on 16 vCPUs (Intel Xeon), summing to 95 s.", "r²SCAN relaxation, 3 runs (spin-polarised, 6 steps): from 18 s (15 atoms, 5×5×5 k-mesh) to 31 s (30 atoms, 36 k-points) on 16 vCPUs (Intel Xeon), summing to 67 s.", "r²SCAN single point with band energies, 2 runs (15 atoms, 243 k-points, spin-polarised): 30 s (bands at 12 k-points) and 38 s (bands at 40 k-points) on 16 vCPUs (Intel Xeon).", "Together these used 72 vCPU-minutes."]}}